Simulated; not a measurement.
{"formula": "Sc2Zn3Sn3", "space_group": "Pmmm", "property": "plasma frequency and Fermi velocity", "method": {"name": "r²SCAN", "program": "The DFT code and BoltzTraP2 26.3.1", "known_error": "In our tests on 28 metals, its plasma frequencies missed the measured ones by 13% in the median and were mostly too high, most of all in the magnets Fe and FeSn, at 1.7 and 2.6 times the measured."}, "notes": ["BoltzTraP2 interpolated the bands from 1452 irreducible k-points. The sums over the Fermi surface are at 300 K, without spin–orbit coupling. The plasma frequency is Drude's, unscreened. All electrons are taken to have one mean free path λ, which isn't calculated. Correlations that make electrons heavier are left out.", "The remaining notes are on the crystal's structure and ground state.", "r²SCAN puts grey tin, the reference for Sn, about 0.1 eV per atom too far below white tin, the metal (against the real difference in Mehl et al., arXiv:2010.07168). So a metal's formation energy can be about 0.1 eV too high for each Sn atom, as our fit to measured intermetallics also finds, with a wide scatter. That changes its energy above the hull only where elemental Sn is a competing phase."], "values": {"plasma_frequency_eV": 5.33, "rms_fermi_velocity_1e5_m_per_s": 7.4, "resistivity_times_mean_free_path_1e-16_ohm_m2": 13.8, "lowest_plasma_frequency_eV": 5.21, "highest_plasma_frequency_eV": 5.55, "resistivity_times_mean_free_path_along_best_axis_1e-16_ohm_m2": 12.5, "resistivity_times_mean_free_path_along_worst_axis_1e-16_ohm_m2": 15.0}, "structure": {"cell": {"a": 4.312, "b": 4.345, "c": 8.407}, "sites": [["Sc", "2q", 0, 0, 0.2484], ["Zn", "1e", 0, 0.5, 0], ["Zn", "2t", 0.5, 0.5, 0.2296], ["Sn", "1b", 0.5, 0, 0], ["Sn", "1d", 0.5, 0, 0.5], ["Sn", "1g", 0, 0.5, 0.5]], "relaxed_in": "r²SCAN", "starting_structure": "a calculated one from the Alexandria database"}, "ground_state": {"method": "r²SCAN", "program": "dft", "energy_above_hull_meV_per_atom": 68, "magnetic_order": "none"}, "notes_on_the_results": {"notes": ["The plasma frequency is 5.55 eV along b, 5.23 along c and 5.21 along a, with a root mean square of 5.33. On their own k-mesh, these sums have 0.39 states per eV and atom at the Fermi level.", "The resistivity times λ is 12.5 × 10⁻¹⁶ Ω m² along b, 14.3 along a and 15.0 along c, with a harmonic mean of 13.8."]}, "run_times": {"this_property": ["r²SCAN single point with band energies (8 atoms, 294 k-points, bands at 92 k-points): 19 s on 4 vCPUs (AMD EPYC).", "r²SCAN single point with band energies, 6 runs (8 atoms, 294 k-points): from 8 s (bands at 234 k-points) to 24 s (bands at 1,452 k-points) on 16 vCPUs (AMD EPYC), summing to 81 s.", "BoltzTraP2, band interpolation and Boltzmann transport, 4 runs (8 atoms, 4 bands): from 8 s (92 irreducible k-points) to 12 s (1,452 irreducible k-points) on 4 vCPUs (AMD EPYC), summing to 38 s.", "Together these used 25 vCPU-minutes."]}}